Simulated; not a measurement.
{"subject": "A step of wet etching: the Ga–O bond of Ga(OH)F(H₂O)–OGa(OH)₂(H₂O), attacked in water by F⁻, with 3 further water molecules", "context": "The cluster is a free molecule that stands for one site of Ga₂O₃, with no lattice to hold it. A metal starts with at most four neighbours here, fewer than it has in many solids, and so may react far more easily than its film. Its levels include its uptake of water, which is taken to be fast, so they aren't like for like with a nonmetal's. It can take up only the case's own few waters, which it shares with any second metal, so it may still have too few. The etchant is met in ammonium fluoride and buffered HF. Clusters and etchants are crossed systematically, so this needn't be a workable etch, and one step's rate isn't a film's etch rate.", "cluster_smiles": "[OH][Ga]([OH])(<-[OH2])[O:2][Ga:1]([OH])(<-[OH2])[F]", "etchant_smiles": "[F-:3]", "numbered_atoms": "1 is the centre, 2 leaves it, and 3 or an atom like it attacks. Protons on N, O, S and halogens are free to move, so the names are of the starting forms.", "total_charge": -1, "method": {"search": "A learned potential (OrbMol-v2), with a correction for the solvent that we fitted to DFT, searched at random for the complexes, intermediates and saddles, with protons passing directly or by way of the other molecules. It kept only paths on which the named etchant breaks the named bond, though a water may bind the centre too, and which leave the cluster's other bonds whole. So an attack by another of the molecules, on another bond or on a capping group may be faster. It also left out structures with a further bridge to a metal, which can be much lower. Most of that search ran on a quicker network that we taught to copy the potential, which then refined the lowest. A second search tried more of the waters on each metal, and other ways of sharing them and their protons, at the minima and saddles of the likelier paths, and a third did so again at those that then seemed to decide the barrier. DFT converged those that seemed clearly lower, and ωB97M-V chose among them. B3LYP-D4 binds each of a metal's ligands about 10 kJ/mol more weakly than ωB97M-V. That, and its liking for H₃O⁺, were then allowed for in choosing those forms, the paths and the side wells. All structures are closed shells, so no path by way of radicals, or of the solid's own electrons and holes, was searched.", "structures_and_vibrations": "B3LYP-D4 in PySCF, in a C-PCM continuum of water with SMD's radii (but at least 2 Å for metals), then converged the lowest candidates, followed each saddle downhill to both its ends by relaxations in short steps, and gave the vibrations, by differences of its forces. Its basis is def2-SVP on H to F, and def2-TZVP on heavier atoms without the main groups' f functions, with diffuse functions on N, chalcogens and halogens. Every structure, vibration and energy here is from DFT or beyond. ", "energies": "Final energies are single points by PySCF, in the def2-TZVPD basis with density fitting, in SMD's continuum of water at 25 °C, with SMD18's radii for Br and I and at least 2 Å for each metal. Elements past Kr have def2's scalar-relativistic core potentials, and there is no other relativity, no spin–orbit coupling and no counterpoise correction. The second continuum is C-PCM, with 1.2 times the van der Waals radii (1.32 Å for H, and at least 2.4 Å for metals) and no surface tensions. The values in a vacuum are on the same structures. There most ions with two or more negative charges don't bind their last electrons, which only the basis holds in. CCSD(T) is a composite estimate of its basis limit in a vacuum, with ωB97M-V's solvation energy added: Hartree–Fock in quadruple zeta, MP2's correlation extrapolated from triple and quadruple zeta (both by PySCF), and Psi4's DLPNO-CCSD(T) less its local MP2 in triple zeta, with its normal cut-offs, but for a tight one on pairs and looser ones on triples. The bases are jun-cc-pV(n+d)Z for H, B to F and Al to Cl, cc-pwCVnZ for the d block, and aug-cc-pwCVnZ less its highest diffuse shell for the heavier p block, with core potentials from Cu on. The d block's outer cores and the heavier p block's d shells are correlated, and other cores are frozen. On 14 small reactions of ours, the local approximation was 0.014 eV (0.6% of their mean size) from canonical CCSD(T) on average, and at most 0.04 eV (3%), and bound every complex a little too weakly.", "charges_and_bond_orders": "Charges, Wiberg's bond orders (both in intrinsic atomic orbitals) and frontier levels are ωB97M-V's in SMD. Atoms are numbered by their lines in that point's own structure, and angles are in degrees.", "free_energies": "A free energy adds to each method's energy the zero-point and thermal terms of a rigid rotor and harmonic oscillator, with Grimme's free-rotor entropy for soft modes, at 1 mol/L. Each state is the lowest arrangement that was found for it, with no symmetry number or entropy of conformers, so values are for one bond. Changes of conformer and of hydrogen bonds, the moves of protons away from an intermediate's centre or within the reactants' and products' complexes, and a metal's uptake of water are all taken to be fast.", "barriers_and_rates": "The barrier is the largest rise in free energy along the path, from the separate reactants, their complex, or any intermediate that is reached before that rise's top. B3LYP-D4, with estimated thermal terms, judges which minima off the path are so reached. But where such a minimum seemed deep enough to raise the barrier, and its way in lay within about 30 kJ/mol of that top, ωB97M-V at 25 °C settles it for all methods. Every method's barrier is along the path that is lowest by ωB97M-V, which needn't be its own lowest. Rates are Eyring's, with no tunnelling or recrossing. The continuum is that of pure water at 25 °C at every temperature, which is a rough stand-in for a hot or concentrated bath, and its own entropy is counted in the energy. Bringing molecules together costs a gas's entropy here, so a barrier from the separate reactants probably grows too fast with temperature, by roughly 15 kJ/mol in 100 K, and these rates give no reliable activation energy."}, "known_errors": "These calculations missed their check against measurements, in every method. On 31 measured rates of molecules in water, ωB97M-V's barriers are 13 kJ/mol (17%) off on average, which is over a hundredfold in rate. It orders 49 of 53 clearly different pairs of molecules' rates rightly, but its differences are about as far off as the measured ones are large. Against 19 etch rates of Si, Ge and their compounds, each taken as one site's barrier, it's 27 kJ/mol (30%) off, and orders only 16 of 21 clear pairs rightly, so it doesn't predict selectivities. Its 22 activation energies are 30 kJ/mol (51%) too low on average. No molecule tested an oxidation, fluoride's attack on Si, or any bond of Si or Ge but Si–O, and nothing tested HfO₂, ZrO₂, a low-k film or any III–V compound but AlN. For metals, ωB97M-V's barriers are 15 kJ/mol (29%) too low on average for eight exchanges on dissolved Al and Ga. Against nine etch rates of metals' oxides they are 44 (54%) too low, and order only 8 of 14 clear pairs rightly. In our own tests, three new searches in place of the one, with an earlier and less thorough way of following them up, moved 102 barriers by 4 kJ/mol (6%) on average, 13 of them by over 10, and by at most 26. Converging and vibrating the structures again in a triple-zeta basis on every atom moved 21 smaller cases' barriers by 1.2 kJ/mol (1.4%) on average, and by at most 4. The forces leave out the grid's response. Adding it, on a finer grid, moved 34 structures' free energies by 0.3 kJ/mol on average (0.4% of a typical barrier), and by at most 3.", "separate_reactants": {"about": "The zero of every level is the cluster alone at 1 mol/L, and the etchant together with its waters at 1 mol/L, each in the continuum. The cluster's form has OH(Ga) and OH(Ga)(Ga) in place of the named form's O(Ga)(Ga) and OH₂(Ga), since none was found that is clearly lower by ωB97M-V. Its metal has taken up no more water there, so the other levels include any that it then binds.", "cluster": {"centre": "Ga6", "centre's_charge": 1.46, "centre's_neighbours": [{"atoms": "Ga6–O5", "group": "OH(Ga), which leaves", "length_ang": 1.92, "bond_order": 0.47, "charge": -0.82, "hydrogen_bonds_accepted": 0}, {"atoms": "Ga6–O7", "group": "OH", "length_ang": 1.855, "bond_order": 0.61, "charge": -0.85, "hydrogen_bonds_accepted": 1, "angle_from_the_leaving_atom": 100}, {"atoms": "Ga6–O8", "group": "OH", "length_ang": 1.824, "bond_order": 0.72, "charge": -0.93, "hydrogen_bonds_accepted": 0, "angle_from_the_leaving_atom": 113}, {"atoms": "Ga6–F9", "group": "F", "length_ang": 1.818, "bond_order": 0.58, "charge": -0.64, "hydrogen_bonds_accepted": 0, "angle_from_the_leaving_atom": 103}], "highest_filled_eV": -11.099, "lowest_empty_eV": 0.247}, "etchant_with_its_waters": {"molecules": "F⁻ + 3 H₂O", "highest_filled_eV": -11.043, "imaginary_modes_counted_as_real_per_cm": ["44i"]}}, "mechanism": "binding first: the metal takes a new group, beside its waters or in place of one, and the bond breaks afterwards", "lowest_path_found": [{"point": "the reactants' complex", "molecules": "Ga₂H₇O₆F + F⁻ + 3 H₂O", "free_energy_at_25_C_kJ_per_mol": {"ωB97M-V": -2.2, "PBE0-D3(BJ)": -8.7, "r²SCAN-D4": -17.0, "LC-ωPBE-D3(BJ)": 1.1, "ωB97M-V in C-PCM": -17.0}, "energy_without_thermal_terms_by_ωB97M-V_kJ_per_mol": -89.4, "centre": "Ga6", "centre's_charge": 1.4, "centre's_neighbours": [{"atoms": "Ga6–O5", "group": "OH(Ga), which leaves", "length_ang": 1.909, "bond_order": 0.48, "charge": -0.84, "hydrogen_bonds_accepted": 0}, {"atoms": "Ga6–O7", "group": "OH", "length_ang": 1.849, "bond_order": 0.64, "charge": -0.88, "hydrogen_bonds_accepted": 1, "angle_from_the_leaving_atom": 108}, {"atoms": "Ga6–O8", "group": "OH", "length_ang": 1.824, "bond_order": 0.73, "charge": -0.96, "hydrogen_bonds_accepted": 0, "angle_from_the_leaving_atom": 112}, {"atoms": "Ga6–F9", "group": "F", "length_ang": 1.83, "bond_order": 0.57, "charge": -0.64, "hydrogen_bonds_accepted": 0, "angle_from_the_leaving_atom": 104}]}, {"point": "saddle 1", "what": "Between the two ends of its descents, Ga6–F10 forms and H16 moves from F10 to O4.", "unstable_mode_per_cm": "58i", "that_mode_mostly_changes": ["Ga6–F10", "O4–H16"], "free_energy_at_25_C_kJ_per_mol": {"ωB97M-V": 2.1, "PBE0-D3(BJ)": 1.3, "r²SCAN-D4": -10.2, "LC-ωPBE-D3(BJ)": 9.3, "ωB97M-V in C-PCM": -16.3}, "energy_without_thermal_terms_by_ωB97M-V_kJ_per_mol": -76.6, "centre": "Ga6", "centre's_charge": 1.39, "centre's_neighbours": [{"atoms": "Ga6–O5", "group": "OH(Ga), which leaves", "length_ang": 1.919, "bond_order": 0.46, "charge": -0.82, "hydrogen_bonds_accepted": 0}, {"atoms": "Ga6–O7", "group": "OH", "length_ang": 1.831, "bond_order": 0.71, "charge": -0.93, "hydrogen_bonds_accepted": 0, "angle_from_the_leaving_atom": 111}, {"atoms": "Ga6–O8", "group": "OH", "length_ang": 1.838, "bond_order": 0.66, "charge": -0.89, "hydrogen_bonds_accepted": 1, "angle_from_the_leaving_atom": 113}, {"atoms": "Ga6–F9", "group": "F", "length_ang": 1.846, "bond_order": 0.52, "charge": -0.63, "hydrogen_bonds_accepted": 1, "angle_from_the_leaving_atom": 99}, {"atoms": "Ga6–F10", "group": "FH", "length_ang": 2.782, "bond_order": 0.09, "charge": -0.61, "hydrogen_bonds_accepted": 0, "angle_from_the_leaving_atom": 78}], "other_changing_bonds": [{"atoms": "O4–H16", "length_ang": 1.229, "bond_order": 0.4}, {"atoms": "F10–H16", "length_ang": 1.125, "bond_order": 0.42}]}, {"point": "intermediate 1", "what": "an intermediate with the bond whole, and a new group other than water on the metal", "molecules": "Ga₂H₇O₆F₂⁻ + 3 H₂O", "free_energy_at_25_C_kJ_per_mol": {"ωB97M-V": -21.8, "PBE0-D3(BJ)": -15.2, "r²SCAN-D4": -31.3, "LC-ωPBE-D3(BJ)": -9.1, "ωB97M-V in C-PCM": -43.1}, "energy_without_thermal_terms_by_ωB97M-V_kJ_per_mol": -113.6, "centre": "Ga6", "centre's_charge": 1.39, "centre's_neighbours": [{"atoms": "Ga6–O5", "group": "OH(Ga), which leaves", "length_ang": 1.918, "bond_order": 0.48, "charge": -0.84, "hydrogen_bonds_accepted": 0}, {"atoms": "Ga6–O7", "group": "OH", "length_ang": 1.857, "bond_order": 0.64, "charge": -0.9, "hydrogen_bonds_accepted": 1, "angle_from_the_leaving_atom": 123}, {"atoms": "Ga6–O8", "group": "OH₂", "length_ang": 2.153, "bond_order": 0.3, "charge": -0.72, "hydrogen_bonds_accepted": 0, "angle_from_the_leaving_atom": 85}, {"atoms": "Ga6–F9", "group": "F", "length_ang": 1.833, "bond_order": 0.56, "charge": -0.65, "hydrogen_bonds_accepted": 0, "angle_from_the_leaving_atom": 113}, {"atoms": "Ga6–F10", "group": "F", "length_ang": 1.897, "bond_order": 0.47, "charge": -0.64, "hydrogen_bonds_accepted": 1, "angle_from_the_leaving_atom": 93}]}, {"point": "saddle 2", "what": "Between the two ends of its descents, Ga6–O5 breaks.", "unstable_mode_per_cm": "49i", "that_mode_mostly_changes": ["O5–Ga6"], "free_energy_at_25_C_kJ_per_mol": {"ωB97M-V": 5.3, "PBE0-D3(BJ)": 4.6, "r²SCAN-D4": -7.5, "LC-ωPBE-D3(BJ)": 15.7, "ωB97M-V in C-PCM": -23.9}, "energy_without_thermal_terms_by_ωB97M-V_kJ_per_mol": -86.2, "centre": "Ga6", "centre's_charge": 1.4, "centre's_neighbours": [{"atoms": "Ga6–O5", "group": "OH(Ga), which leaves", "length_ang": 2.748, "bond_order": 0.11, "charge": -0.84, "hydrogen_bonds_accepted": 1}, {"atoms": "Ga6–O7", "group": "OH", "length_ang": 1.841, "bond_order": 0.66, "charge": -0.91, "hydrogen_bonds_accepted": 1, "angle_from_the_leaving_atom": 82}, {"atoms": "Ga6–O8", "group": "OH", "length_ang": 1.866, "bond_order": 0.6, "charge": -0.87, "hydrogen_bonds_accepted": 1, "angle_from_the_leaving_atom": 79}, {"atoms": "Ga6–F9", "group": "F", "length_ang": 1.829, "bond_order": 0.56, "charge": -0.65, "hydrogen_bonds_accepted": 0, "angle_from_the_leaving_atom": 75}, {"atoms": "Ga6–F10", "group": "F", "length_ang": 1.856, "bond_order": 0.53, "charge": -0.67, "hydrogen_bonds_accepted": 0, "angle_from_the_leaving_atom": 175}]}, {"point": "the products' complex", "molecules": "GaH₅O₄ + GaH₂O₂F₂⁻ + 3 H₂O", "free_energy_at_25_C_kJ_per_mol": {"ωB97M-V": -8.3, "PBE0-D3(BJ)": -14.0, "r²SCAN-D4": -22.4, "LC-ωPBE-D3(BJ)": 0.0, "ωB97M-V in C-PCM": -29.5}, "energy_without_thermal_terms_by_ωB97M-V_kJ_per_mol": -99.2, "centre": "Ga6", "centre's_charge": 1.46, "centre's_neighbours": [{"atoms": "Ga6–O5", "group": "OH(Ga), which leaves", "length_ang": 3.72, "bond_order": 0, "charge": -0.9, "hydrogen_bonds_accepted": 1}, {"atoms": "Ga6–O7", "group": "OH", "length_ang": 1.845, "bond_order": 0.64, "charge": -0.86, "hydrogen_bonds_accepted": 2}, {"atoms": "Ga6–O8", "group": "OH", "length_ang": 1.849, "bond_order": 0.63, "charge": -0.87, "hydrogen_bonds_accepted": 1}, {"atoms": "Ga6–F9", "group": "F", "length_ang": 1.837, "bond_order": 0.53, "charge": -0.62, "hydrogen_bonds_accepted": 1}, {"atoms": "Ga6–F10", "group": "F", "length_ang": 1.822, "bond_order": 0.58, "charge": -0.64, "hydrogen_bonds_accepted": 0}]}], "barrier": {"at_25_C_kJ_per_mol": {"ωB97M-V": 27.1, "PBE0-D3(BJ)": 19.8, "r²SCAN-D4": 23.8, "LC-ωPBE-D3(BJ)": 24.9, "ωB97M-V in C-PCM": 19.2}, "range_over_the_methods_kJ_per_mol": 7.9, "that_range_as_percent_of_ωB97M-V's_barrier": 29, "by_ωB97M-V_it_runs": "from intermediate 1 to saddle 2", "its_parts_by_ωB97M-V_kJ_per_mol": {"energy_in_a_vacuum": -0.7, "the_continuum": 28.2, "zero_point_energy": -2.2, "thermal_enthalpy": -3.0, "minus_T_times_entropy": 4.9}, "the_same_rise_by_the_structures'_B3LYP-D4_kJ_per_mol": 21.9}, "rates": [{"celsius": 25, "barrier_by_ωB97M-V_kJ_per_mol": 27.1, "log10_of_the_rate_per_second_with_1_mol_per_L_of_etchant": {"ωB97M-V": 8.0, "PBE0-D3(BJ)": 9.3, "r²SCAN-D4": 8.6, "LC-ωPBE-D3(BJ)": 8.4, "ωB97M-V in C-PCM": 9.4}}, {"celsius": 80, "barrier_by_ωB97M-V_kJ_per_mol": 27.9, "log10_of_the_rate_per_second_with_1_mol_per_L_of_etchant": {"ωB97M-V": 8.7, "PBE0-D3(BJ)": 9.8, "r²SCAN-D4": 9.2, "LC-ωPBE-D3(BJ)": 8.5, "ωB97M-V in C-PCM": 9.9}}], "ways_into_side_wells": [{"from": "intermediate 1", "to": "an intermediate with the bond whole, and a new group other than water on the metal", "point": "saddle 3", "what": "Between the two ends of its descents, H20 moves from O5 to O8 and H26 moves from O8 to O13.", "unstable_mode_per_cm": "708i", "that_mode_mostly_changes": ["O8–H26", "O13–H26"], "free_energy_at_25_C_kJ_per_mol": {"ωB97M-V": 12.9, "PBE0-D3(BJ)": 0.1, "r²SCAN-D4": -11.8, "LC-ωPBE-D3(BJ)": 15.1, "ωB97M-V in C-PCM": -14.6}, "energy_without_thermal_terms_by_ωB97M-V_kJ_per_mol": -63.8, "centre": "Ga6", "centre's_charge": 1.43, "centre's_neighbours": [{"atoms": "Ga6–O5", "group": "O(Ga), which leaves", "length_ang": 1.814, "bond_order": 0.69, "charge": -0.99, "hydrogen_bonds_accepted": 1}, {"atoms": "Ga6–O7", "group": "OH", "length_ang": 1.849, "bond_order": 0.64, "charge": -0.89, "hydrogen_bonds_accepted": 1, "angle_from_the_leaving_atom": 113}, {"atoms": "Ga6–F9", "group": "F", "length_ang": 1.848, "bond_order": 0.52, "charge": -0.64, "hydrogen_bonds_accepted": 1, "angle_from_the_leaving_atom": 110}, {"atoms": "Ga6–F10", "group": "F", "length_ang": 1.834, "bond_order": 0.56, "charge": -0.65, "hydrogen_bonds_accepted": 0, "angle_from_the_leaving_atom": 111}], "other_changing_bonds": [{"atoms": "O5–H20", "length_ang": 1.525, "bond_order": 0.18}, {"atoms": "O8–H20", "length_ang": 1.032, "bond_order": 0.65}, {"atoms": "O8–H26", "length_ang": 1.222, "bond_order": 0.41}, {"atoms": "O13–H26", "length_ang": 1.2, "bond_order": 0.43}]}, {"from": "the reactants' complex", "to": "an intermediate with the bond whole, and a new group other than water on the metal", "point": "saddle 4", "what": "Between the two ends of its descents, Ga6–F10 forms.", "unstable_mode_per_cm": "115i", "that_mode_mostly_changes": ["Ga6–F10"], "free_energy_at_25_C_kJ_per_mol": {"ωB97M-V": 30.5, "PBE0-D3(BJ)": 30.5, "r²SCAN-D4": 16.9, "LC-ωPBE-D3(BJ)": 37.7, "ωB97M-V in C-PCM": 13.3}, "energy_without_thermal_terms_by_ωB97M-V_kJ_per_mol": -52.0, "centre": "Ga6", "centre's_charge": 1.36, "centre's_neighbours": [{"atoms": "Ga6–O5", "group": "O(Ga), which leaves", "length_ang": 1.821, "bond_order": 0.68, "charge": -0.99, "hydrogen_bonds_accepted": 1}, {"atoms": "Ga6–O7", "group": "OH", "length_ang": 1.839, "bond_order": 0.7, "charge": -0.94, "hydrogen_bonds_accepted": 0, "angle_from_the_leaving_atom": 122}, {"atoms": "Ga6–O8", "group": "OH₂", "length_ang": 1.975, "bond_order": 0.41, "charge": -0.71, "hydrogen_bonds_accepted": 0, "angle_from_the_leaving_atom": 116}, {"atoms": "Ga6–F9", "group": "F", "length_ang": 1.855, "bond_order": 0.53, "charge": -0.67, "hydrogen_bonds_accepted": 0, "angle_from_the_leaving_atom": 104}, {"atoms": "Ga6–F10", "group": "F", "length_ang": 2.466, "bond_order": 0.16, "charge": -0.68, "hydrogen_bonds_accepted": 1, "angle_from_the_leaving_atom": 89}]}], "net_reaction": {"about": "That bond's reaction with the neutral reagent, between separate molecules in the continuum with no explicit water, each at 1 mol/L but for water, which is pure. The form of [OH][Ga]([OH])(<-[OH2])[O][Ga]([OH])(<-[OH2])[F] that is used has OH(Ga) and OH(Ga)(Ga) in place of the named form's O(Ga)(Ga) and OH₂(Ga), since none was found that is clearly lower by ωB97M-V. Against eight measured equilibria, ωB97M-V's net reactions are 28 kJ/mol (109%) too favourable for the four in which HF replaces a borate's OH, and 6 (47%) off on average for the rest. Against the NBS tables (Wagman et al., J. Phys. Chem. Ref. Data 11, Suppl. 2, 1982), ωB97M-V in SMD hydrates a lone HF 14 kJ/mol (43%) too weakly, and a water 4 kJ/mol (16%) too strongly, which by itself makes the side with HF too high.", "smiles": "F + [OH][Ga]([OH])(<-[OH2])[O][Ga]([OH])(<-[OH2])[F] >> [OH][Ga](<-[OH2])([F])[F] + [OH][Ga]([OH])([OH])<-[OH2]", "free_energy_at_25_C_kJ_per_mol": {"ωB97M-V": -0.5, "PBE0-D3(BJ)": 5.8, "r²SCAN-D4": 3.1, "LC-ωPBE-D3(BJ)": 2.4, "CCSD(T)": -1.2, "ωB97M-V in C-PCM": 10.5}, "energy_without_thermal_terms_by_ωB97M-V_kJ_per_mol": 15.4}, "starts_in_the_search": 11086, "series": ["M(OH)F(H₂O)–OM(OH)₂(H₂O), in which what changes is the element M", "Ga(OH)F(H₂O)–OGa(OH)₂(H₂O) with each etchant"], "structures_ang": {"the separate cluster": ["O 0.891 -0.747 2.674", "Ga -0.085 0.346 1.592", "O -1.341 1.393 2.392", "O 1.098 1.487 0.544", "O -0.865 -0.582 0.114", "Ga -0.437 -0.618 -1.757", "O 0.762 0.796 -1.840", "O 0.236 -2.221 -2.307", "F -2.008 -0.177 -2.559", "H 1.490 -1.316 2.167", "H -1.280 1.352 3.359", "H 0.961 2.441 0.674", "H -1.562 -1.206 0.376", "H 1.567 0.588 -2.339", "H -0.465 -2.820 -2.608", "H 1.038 1.284 -0.482"], "the reactants' complex": ["O 1.141 2.546 0.642", "Ga 0.398 1.441 -0.621", "O 0.444 2.002 -2.359", "O -1.424 1.091 -0.121", "O 1.273 -0.228 -0.396", "Ga 0.445 -1.916 -0.726", "O -0.467 -1.801 -2.331", "O -0.593 -2.439 0.680", "F 1.859 -3.065 -0.901", "F -1.532 -0.219 1.922", "O -2.565 -0.177 -2.107", "O 2.545 -0.408 1.909", "O 0.543 1.094 2.941", "H 0.829 3.460 0.563", "H -0.082 1.420 -2.929", "H -1.510 0.524 0.762", "H -1.943 0.620 -0.848", "H 0.111 -1.544 -3.066", "H -0.943 -1.657 1.166", "H 1.812 -0.280 0.454", "H -1.820 -0.830 -2.249", "H -3.338 -0.711 -1.870", "H 1.842 0.069 2.427", "H 2.510 -1.328 2.214", "H -0.254 0.596 2.626", "H 0.719 1.740 2.217"], "saddle 1": ["O 1.523 2.896 1.204", "Ga 0.681 1.479 0.409", "O 1.035 1.169 -1.379", "O -1.134 1.514 0.870", "O 1.164 -0.166 1.266", "Ga 0.309 -1.882 1.185", "O 0.230 -2.649 2.846", "O -1.121 -1.921 0.030", "F 1.616 -2.818 0.278", "F -1.700 -0.291 2.269", "O -0.971 -0.478 -2.269", "O -2.763 1.310 -1.279", "O 2.647 -1.107 -1.688", "H 2.413 3.029 0.845", "H 1.259 1.974 -1.871", "H -1.454 0.587 1.610", "H -1.747 1.504 0.086", "H -0.458 -2.214 3.372", "H -1.868 -1.499 0.484", "H 2.110 -0.236 1.471", "H -1.005 -1.063 -1.469", "H -0.212 0.121 -2.076", "H -2.779 2.100 -1.841", "H -2.180 0.661 -1.757", "H 2.304 -1.723 -1.011", "H 2.102 -0.296 -1.583"], "intermediate 1": ["O -1.453 1.220 1.837", "Ga -1.551 -0.222 0.667", "O -2.692 -1.484 1.362", "O -1.820 0.241 -1.114", "O 0.255 -0.857 0.691", "Ga 1.793 0.289 0.651", "O 1.732 2.056 0.085", "O 1.074 1.009 2.547", "F 3.230 -0.404 1.553", "F 2.332 -0.337 -1.057", "O 0.202 -0.857 -2.659", "O 0.193 -3.001 -0.946", "O -0.422 2.603 -1.538", "H -1.593 2.063 1.378", "H -2.730 -2.272 0.800", "H -0.551 -0.443 -2.175", "H -2.746 0.173 -1.392", "H 1.600 2.650 0.838", "H 1.138 0.342 3.249", "H 0.088 1.171 2.411", "H 0.998 -0.575 -2.155", "H 0.344 -1.675 0.132", "H 0.186 -2.385 -1.721", "H 1.009 -3.516 -1.040", "H -0.981 1.801 -1.434", "H 0.364 2.413 -0.970"], "saddle 2": ["O 0.449 -1.422 -3.260", "Ga 0.724 -0.841 -1.539", "O 2.491 -0.951 -1.030", "O -0.306 -1.990 -0.347", "O 0.008 0.821 -1.117", "Ga -2.367 0.881 0.262", "O -1.239 1.020 1.711", "O -2.513 -0.752 -0.628", "F -2.448 2.325 -0.857", "F -4.039 0.994 1.063", "O 1.204 2.184 0.826", "O 2.685 -0.075 1.546", "O 0.227 -1.244 2.089", "H -0.483 -1.343 -3.514", "H 2.882 -1.810 -1.251", "H -0.057 -1.798 0.621", "H -1.262 -1.627 -0.429", "H -0.458 1.574 1.512", "H -3.348 -1.189 -0.404", "H -0.356 -0.439 2.029", "H 0.836 1.762 0.001", "H 1.437 3.093 0.586", "H 2.710 -0.450 0.630", "H 2.299 0.817 1.403", "H 1.141 -0.876 2.003", "H -0.218 1.333 -1.907"], "the products' complex": ["O 0.251 -1.783 -3.179", "Ga 0.788 -0.880 -1.663", "O 2.516 -1.227 -1.090", "O -0.210 -1.781 -0.269", "O 0.470 0.939 -1.694", "Ga -2.533 0.806 0.496", "O -1.242 1.044 1.792", "O -2.645 -0.974 0.006", "F -2.107 1.762 -1.013", "F -4.140 1.467 1.043", "O 1.073 2.153 0.664", "O 2.835 0.099 1.292", "O 0.477 -1.069 2.132", "H 0.102 -1.172 -3.916", "H 3.176 -1.011 -1.765", "H 0.118 -1.576 0.673", "H -1.196 -1.527 -0.242", "H -1.590 1.489 2.580", "H -3.221 -1.106 -0.762", "H 1.371 -0.680 1.964", "H 0.926 1.762 -0.236", "H 0.274 1.855 1.154", "H 2.811 -0.379 0.425", "H 2.312 0.917 1.118", "H -0.138 -0.294 2.127", "H -0.478 1.165 -1.636"], "saddle 3": ["O -2.998 -0.407 -0.791", "Ga -1.322 0.295 -1.232", "O -1.186 0.801 -3.013", "O -1.214 1.792 -0.093", "O -0.010 -0.945 -0.792", "Ga 1.607 -1.039 -1.610", "O 2.988 -0.380 -0.572", "O -0.196 -1.167 1.737", "F 1.547 -0.136 -3.221", "F 1.998 -2.761 -2.103", "O 2.680 1.558 1.230", "O -2.878 -1.369 1.713", "O 0.168 1.208 2.004", "H -3.241 -1.139 -1.377", "H -0.294 0.564 -3.324", "H -0.879 2.571 -0.562", "H -0.368 1.528 1.194", "H 3.843 -0.395 -1.028", "H -1.181 -1.291 1.847", "H -0.065 -1.178 0.714", "H 2.833 0.836 0.556", "H 3.327 1.396 1.933", "H -3.315 -0.725 2.290", "H -2.981 -1.004 0.787", "H 1.131 1.364 1.764", "H 0.003 0.021 1.949"], "saddle 4": ["O 2.011 2.748 -0.473", "Ga 1.021 1.310 0.109", "O 1.578 0.803 1.808", "O 1.386 -0.189 -1.099", "O -0.788 1.497 0.026", "Ga -2.041 0.176 0.049", "O -3.408 0.124 -1.181", "O -1.397 -1.618 0.566", "F -2.983 0.467 1.621", "F -0.844 -0.912 -1.812", "O -1.433 3.218 -1.940", "O 2.394 -2.293 0.201", "O 0.622 -1.599 2.198", "H 1.655 3.107 -1.300", "H 2.541 0.844 1.913", "H 0.472 -0.522 -1.469", "H 1.809 -0.978 -0.649", "H -3.030 -0.190 -2.016", "H -0.647 -1.622 1.252", "H -0.999 -1.889 -0.292", "H -1.193 2.578 -1.213", "H -2.225 2.834 -2.344", "H 1.801 -2.256 0.985", "H 2.185 -3.130 -0.241", "H 0.511 -1.841 3.130", "H 1.003 -0.666 2.170"]}, "run_times": ["search by a learned potential (OrbMol-v2) plus a model of solvation (26 atoms): 976 s on 32 vCPUs (AMD EPYC).", "convergence of saddles, with the descents to their ends, by B3LYP-D4 in C-PCM water, in PySCF, 6 runs (26 atoms): 476 to 864 s each on 16 vCPUs (AMD EPYC).", "relaxation of the lowest candidates by B3LYP-D4 in C-PCM water, in PySCF, 4 runs (26 atoms): 166 to 469 s each on 16 vCPUs (AMD EPYC, Intel Xeon).", "search by a learned potential (OrbMol-v2) plus a model of solvation, 7 runs (10 to 26 atoms): 97 to 1,731 s each on 16 vCPUs (AMD EPYC, Intel Xeon).", "vibrations by B3LYP-D4 in C-PCM water, in PySCF, 7 runs (26 atoms): 666 to 1,027 s each on 32 vCPUs (AMD EPYC, Intel Xeon).", "def2-TZVPD single points in PySCF, in four functionals in SMD water, and in ωB97M-V also in C-PCM and a vacuum, 9 runs (26 atoms): 608 to 997 s each on 8 vCPUs (AMD EPYC, Intel Xeon).", "relaxation of the lowest candidates by B3LYP-D4 in C-PCM water, in PySCF, 2 runs (16 atoms): 171 to 326 s each on 8 vCPUs (AMD EPYC, Intel Xeon).", "vibrations by B3LYP-D4 in C-PCM water, in PySCF, 2 runs (16 atoms): 312 to 379 s each on 16 vCPUs (AMD EPYC).", "def2-TZVPD single points in PySCF, in four functionals in SMD water, and in ωB97M-V also in C-PCM and a vacuum, 6 runs (2 to 16 atoms): 11 to 445 s each on 4 vCPUs (AMD EPYC, Intel Xeon).", "relaxation of the lowest candidates by B3LYP-D4 in C-PCM water, in PySCF, 5 runs (2 to 10 atoms): 12 to 149 s each on 4 vCPUs (AMD EPYC, Intel Xeon).", "vibrations by B3LYP-D4 in C-PCM water, in PySCF, 4 runs (2 to 10 atoms): 7 to 166 s each on 4 vCPUs (AMD EPYC, Intel Xeon).", "search by a learned potential (OrbMol-v2) plus a model of solvation, 3 runs (2 to 10 atoms): 11 to 220 s each on 4 vCPUs (AMD EPYC)."]}